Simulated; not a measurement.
{"formula": "MgV2O4", "space_group": "I4_1/a", "property": "vacancy", "of": {"defect": "Mg vacancy", "charge": 0}, "method": {"name": "r²SCAN+U (U = 1 eV on V) supercell, relaxed in a fixed cell", "program": "dft"}, "notes": ["It is in an antiferromagnetic supercell of 112 atoms that repeats every 11.9 Å.", "In the compound the chemical potential of Mg is at most its element's, and wherever it is lower, the vacancy costs less by as much.", "Only the neutral defect was calculated, though in a crystal with a gap a charged one may cost less.", "The remaining notes are on the crystal's structure and ground state.", "In our tests on oxides, the gap in r²SCAN with a U missed measured ones by 0.5 eV on average, and was about as often too wide as too narrow.", "r²SCAN+U can choose the wrong magnetic order, or give one to a crystal that really has none.", "With a U, an order of the d orbitals can distort a crystal far more than it really does."], "values": {"formation_energy_with_its_atom_put_in_its_element_eV": 5.28, "element_as": "hcp Mg (space group P6_3/mmc)", "change_of_net_moment_muB": 0.0}, "structure": {"origin_choice": 2, "cell": {"a": 5.991, "c": 8.342}, "sites": [["Mg", "4a", 0, 0.25, 0.125], ["V", "8d", 0, 0, 0.5], ["O", "16f", 0.0083, 0.0189, 0.7396]], "relaxed_in": "r²SCAN+U (U = 1 eV on V)", "starting_structure": "a measured one from the Crystallography Open Database"}, "ground_state": {"method": "r²SCAN+U", "program": "dft", "energy_above_hull_meV_per_atom": 0, "magnetic_order": "antiferromagnetic"}, "notes_on_the_results": {"notes": ["Relaxing moves the nearest atoms: 4 O by 0.13 Å outwards.", "The crystal's gap in r²SCAN+U is 1.42 eV, and the vacancy leaves 4.0 empty states in it, about 0.9 eV above the valence band.", "If Mg's charge in the crystal is +2, as was assumed, its vacancy leaves two holes. A U can hold them on single atoms, so relaxations were started with them on chosen atoms, and with none chosen. In the lowest, they go mainly to 2 V at 3.5 Å from the empty site. The moment within those atoms' spheres is 0.8 μB, against 1.5 in the crystal. Of the three starts, one ended in that state. The start on 2 V at 3.5 Å ended with them on 2 V at 3.5 Å, 0.04 eV higher. The start on 1 V at 3.5 Å and 1 V at 5.4 Å ended with them on 2 V at 3.5 Å, 0.04 eV higher. No start put a lone hole on a single anion. Other placements may be lower.", "A learned potential (PET-OMat) gave DFT its first guess. It also pushed the atoms around this vacancy to look for other minima, and the lowest that it reached in that way led DFT to a higher form. Two further starting structures for DFT had a new bond between two of the vacancy's anions. Those gave no clearly lower form. Also relaxed: the same site from a starting structure with bonded anions, 0.04 eV higher (its largest move is O's 0.16 Å); the same site from a starting structure with bonded anions, 0.13 eV higher (its largest move is O's 0.16 Å); the same site from a pushed guess, 0.25 eV higher (its largest move is Mg's 1.82 Å and its shortest new contact is Mg–O at 2.13 Å).", "The remaining notes are on the crystal's structure and ground state.", "The crystal's relaxation began in space group Fd-3m with 14 atoms in the primitive cell, and didn't keep that symmetry."]}, "run_times": {"this_property": ["The learned potential PET-OMat, relaxations of a supercell with a vacancy (111 atoms, 1 defect position): 69 s on 16 vCPUs (AMD EPYC).", "r²SCAN+U relaxation in a fixed cell, 14 runs (2×2×2 k-mesh, spin-polarised): from 3.1 min (112 atoms, 6 steps) to 35 min (111 atoms, 29 steps) on 16 vCPUs (AMD EPYC), summing to 3.4 h.", "r²SCAN+U single point (28 atoms, 32 k-points, spin-polarised): 15 s on 4 vCPUs (AMD EPYC).", "r²SCAN+U single point, 4 runs (spin-polarised): from 11 s (28 atoms, 64 k-points) to 3.1 min (111 atoms, 16 k-points) on 16 vCPUs (AMD EPYC), summing to 8.6 min.", "Together these used 56 vCPU-hours.", "Its runs, timed or not, include those on the perfect crystal, but not any shared ones behind its element's energy."]}}